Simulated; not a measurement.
{"property": "adsorption energy", "adsorbate": "ZrCp(NMe2)3", "adsorbate_name": "(cyclopentadienyl)tris(dimethylamido)zirconium", "adsorbate_formula": "C11H23N3Zr", "surface": "α-cristobalite SiO₂(101) with 4.9 single silanols per nm²", "series": ["Adsorption of compounds of Zr on α-cristobalite SiO₂(101) with 4.9 single silanols per nm², changing the ligands", "Adsorption of the compounds MCp(NMe2)3 on α-cristobalite SiO₂(101) with 4.9 single silanols per nm², changing the central atom M", "Adsorption of ZrCp(NMe2)3 on hydroxylated crystalline oxides, changing the oxide", "Adsorption of ZrCp(NMe2)3 on hydroxylated SiO₂, changing its form and face", "Adsorption of ZrCp(NMe2)3 on the metals, nitrides and oxides that meet in selective deposition, changing the surface", "Adsorption of ZrCp(NMe2)3 on α-cristobalite SiO₂(101), changing how the surface is ended"], "definition": "The energy of the slab with one adsorbate, less those of the relaxed clean slab and the free adsorbate, so that a negative one means binding. It has no zero-point, thermal or spin–orbit term.", "method": "Plane-wave PAW DFT, with a dipole correction and Gaussian smearing of 0.01 eV, extrapolated to none. r²SCAN+rVV10 relaxed the slabs at a cutoff of 570 eV with the Γ point. rev-vdW-DF2, RPBE-D3, HSE06-D3 and ωB97M-V are self-consistent single points on those structures, at 510 eV (570 for ωB97M-V). D3 is the dftd3 library's, with zero damping for RPBE and Becke–Johnson damping for HSE06. The free adsorbate is in a box, at Γ, relaxed from a conformer that the learned potential OrbMol chose. The DFT code's cutoffs are the middle of a smooth edge, and its single points have its search for lower electronic states. The slab's runs have no spin, and that with the adsorbate was tested for a magnetic state.", "slab": "The slab was cut from the bulk crystal, with two sheets of tetrahedra. Its lowest layers are held at the bulk's places, and their cut bonds are capped with H. Its top was annealed with the learned potential PET-MAD-S 1.6, and r²SCAN+rVV10 then chose among several forms. Its cell has 64 O, 32 Si and 16 H, and one adsorbate on one side, which is 0.61 per nm².", "search": "The learned potential PET-MAD with D3 and another learned potential proposed poses from 240 starts and 48 further moves. DFT took a few steps in 17 trials, and went on to relax 7. The search was for the whole molecule, and didn't look for its reactions, whose products may lie much lower. Whichever whole structure was lowest was relaxed further, with a tolerance of 0.005 eV/Å, and 1 that then reacted was dropped, with any similar ones. A further search with PET-MAD, from 80 more starts, let the molecule's ligands slip on its metal, and DFT's trials include its best whole poses. Starts were put in contact, so a barrier may lie between the gas and a structure here.", "known_errors": "Against 14 measured energies of small molecules on hydroxylated silica, r²SCAN+rVV10 failed our check. It missed them by 0.51 eV on average (95% of their mean), mostly binding too strongly, and changes between like cases by 0.30 eV (326%). The other methods' errors in the energies were 83% in rev-vdW-DF2, 78% in RPBE-D3, 101% in HSE06-D3 and 93% in ωB97M-V. All but one of those cases set a powder against the best site of a small patch of glass, which has deep hollows and strained Si. They leave out additions across a Si–O bond, by a rule made after the first results. On quartz, the one crystal, r²SCAN+rVV10's error was 5%. None of those adsorbates had Zr. In 76 adsorptions of molecules on silicon and, less often, its oxide and nitride, mostly weak ones, the mean differences from our values corrected to CCSD(T) were 8% (0.05 eV) for r²SCAN+rVV10, 10% for rev-vdW-DF2, 12% for ωB97M-V, 15% for RPBE-D3 and 17% for HSE06-D3. In 70 random cases, two searches that were at least as thorough as this one differed by over 0.05 eV in five (by up to 1.2 eV, or about 50%), and in a sixth only one of them found a minimum with the molecule whole. So a lower structure is missed in a few per cent or more. In 25 cases, 1.3 to 2 times the area moved the energy by 0.02 eV on average (1%), and 0.19 at most. In 27 cases on nine crystalline faces, a slab half as thick again moved it by 0.01 eV on average (1%) and 0.08 at most, but on rutile TiO₂(110) the thickness moved it by up to 0.3 eV (12%).", "adsorption_energy_eV": {"r²SCAN+rVV10": -1.12, "rev-vdW-DF2": -0.98, "RPBE-D3": -1.01, "HSE06-D3": -1.15, "ωB97M-V": -1.11}, "agreement": "The 5 functionals agree on the sign. They span 0.17 eV, or 15% of r²SCAN+rVV10's value.", "lower_product_from_another_start": {"about": "So in r²SCAN+rVV10 the whole adsorbate is at best metastable. The barrier to this wasn't calculated and may be high, and other products may lie lower.", "binding": "It has become C11H24N3Zr (with H from the slab, bonded to the surface's O). Within the slab 1 O–H bond opened.", "energy_from_the_same_zero_eV": {"r²SCAN+rVV10": -2.36, "rev-vdW-DF2": -2.06, "RPBE-D3": -2.05, "HSE06-D3": -2.31, "ωB97M-V": -2.45}}, "log10_of_the_desorption_rate_per_s": {"about": "Only an estimate, which takes the binding energy for the barrier. Its prefactor of 1e16 per second is assumed, and could be off by two or three powers of ten. Each 0.1 eV of error in the energy is about another, and r²SCAN+rVV10 mostly binds too strongly, so the true rate is probably higher, and may lie outside the range. A reaction may come first.", "150 °C": {"r²SCAN+rVV10": 3, "range_over_the_functionals": [2, 4]}, "300 °C": {"r²SCAN+rVV10": 6, "range_over_the_functionals": [6, 7]}}, "in_r²SCAN+rVV10": {"geometry": {"about": "A bond here is a distance within 0.4 Å of the sum of two covalent radii, or 0.3 Å with H.", "binding": "No atom of it is within bonding distance of the surface. It accepts 1 hydrogen bond.", "hydrogen_bonds_ang": [{"surface O–H···N": 1.59}], "height_of_its_lowest_C_over_the_outermost_O_ang": 1.02, "its_most_changed_bonds_free_and_adsorbed_ang": {"Zr–N": [[2.073, 2.154], [2.061, 2.042], [2.061, 2.043]], "C–N": [[1.445, 1.467], [1.444, 1.464], [1.446, 1.451], [1.446, 1.445]], "Zr–C": [[2.567, 2.549], [2.585, 2.574], [2.536, 2.53], [2.588, 2.594]]}, "largest_move_in_the_slab_but_for_H_ang": {"O": 0.33}, "shortest_distance_to_its_periodic_images_ang": 6.17}, "parts_of_the_energy_eV": {"straining_the_slab": 0.33, "straining_the_adsorbate": 0.14, "between_its_periodic_images_without_the_slab": -0.01, "joining_the_two_in_those_shapes": -1.58}, "rVV10's_term_within_the_whole_eV": -0.52, "bader_charges_e": {"net_on_the_adsorbate's_atoms": 0.14, "at_its_closest_bonds_before_and_after": {"surface H (which had bonds to 1 O)": [0.62, 0.62], "adsorbate N (which had bonds to 2 C and 1 Zr)": [-1.25, -1.25]}}, "dipole_of_the_free_adsorbate_debye": 0.41, "shift_of_the_vacuum_level_on_adsorption_eV": -0.94, "structure": {"about": "In Å, from the slab's nearest atom, with z along the outward normal.", "cell_ang": [[12.857, 0.0, 0.0], [-2.052, 12.692, 0.0], [0.0, 0.0, 32.0]], "adsorbate": ["Zr 0.14 1.89 2.26", "C 1.54 3.96 1.59", "C 0.30 4.45 2.06", "C -0.71 4.03 1.17", "C -0.10 3.27 0.15", "C 1.29 3.23 0.41", "H 2.51 4.10 2.05", "H 0.15 5.04 2.96", "H -1.77 4.25 1.25", "H -0.61 2.83 -0.69", "H 2.03 2.73 -0.20", "C 0.99 0.81 4.75", "N 1.06 2.10 4.07", "C 1.81 3.06 4.84", "H 1.99 0.37 4.89", "H 0.53 0.91 5.74", "H 0.39 0.09 4.19", "H 2.84 2.72 5.00", "H 1.36 3.21 5.83", "H 1.84 4.02 4.33", "C 2.18 -0.17 0.86", "N 0.82 0.05 1.36", "C 0.29 -1.22 1.87", "H 2.84 -0.54 1.65", "H 2.18 -0.91 0.05", "H 2.60 0.75 0.46", "H 0.26 -1.97 1.07", "H 0.91 -1.63 2.68", "H -0.73 -1.09 2.24", "C -2.46 1.43 4.04", "N -1.78 1.39 2.77", "C -2.69 1.13 1.67", "H -2.94 0.47 4.27", "H -3.26 2.19 4.05", "H -1.76 1.66 4.85", "H -3.16 0.14 1.76", "H -3.49 1.88 1.61", "H -2.15 1.14 0.71"], "nearest_atoms_of_the_slab": ["H 0.00 0.00 0.00", "H 1.37 5.35 -0.49", "H -2.76 -0.54 -0.94", "H -4.00 1.87 -0.88", "O 1.09 1.43 -2.23", "O -0.55 -0.19 -0.85", "H 0.85 -3.67 -0.88", "O -1.50 1.31 -2.72", "O 2.23 3.78 -2.77", "O -4.22 2.81 -0.92", "O 2.25 -1.87 -2.68", "Si -0.20 0.43 -2.28", "O 3.23 -3.46 -0.90", "O -0.06 -3.85 -1.16", "O -3.68 -0.47 -1.26", "Si 2.12 2.22 -3.19", "O -0.15 4.68 -3.07", "O -2.63 4.54 -2.24", "O 1.49 5.89 -1.28", "Si 3.57 -2.74 -2.32", "O 3.59 1.60 -2.96", "O 5.27 2.68 -1.21", "Si 1.36 5.14 -2.72", "O 4.84 -1.74 -2.22", "Si -1.62 5.33 -3.22", "Si -3.92 3.56 -2.33", "H 4.85 5.16 -0.82", "H 3.57 -4.36 -0.78"]}}, "orbital_levels_from_the_vacuum_eV": {"about": "A thin slab's edges differ from a thick crystal's, and may be those of either face. An empty level within 1.2 eV of the vacuum is left out.", "r²SCAN+rVV10": {"clean_slab_over_the_whole_zone": {"highest_filled": -8.31, "lowest_empty": -1.59}, "free_adsorbate": {"highest_filled": -4.51}, "with_the_adsorbate_on_the_mesh": {"highest_filled": -5.01, "shares_of_those_on_the_adsorbate": [0.94]}}, "HSE06": {"clean_slab_over_the_whole_zone": {"highest_filled": -9.17, "lowest_empty": -1.4}, "free_adsorbate": {"highest_filled": -5.11}, "with_the_adsorbate_on_the_mesh": {"highest_filled": -5.62, "shares_of_those_on_the_adsorbate": [0.96]}}}, "runs_below": "They are those on the slab with its adsorbate, and any that ran out of memory. The references' had like inputs, and are left out with their warnings. The first steps were stopped after six on purpose, which the DFT code can call a failure.", "run_times": ["run in the DFT code that needed more memory, 7 runs: 65 to 1,081 s each on 8 vCPUs (AMD EPYC, AMD EPYC 9755).", "relaxations with a learned potential, and not DFT (150 atoms): 60 s on one shared H100.", "search for poses with the learned potential PET-MAD-S 1.6.0 and D3, 2 runs (150 atoms): 1,877 to 2,452 s each on 16 vCPUs (AMD EPYC, Intel Xeon).", "r²SCAN+rVV10 first steps from several poses in the DFT code, 5 runs (150 atoms): 294 to 601 s each on 8 vCPUs (AMD EPYC).", "r²SCAN+rVV10 relaxation, 9 runs (150 atoms): 276 to 1,224 s each on 8 vCPUs (AMD EPYC, AMD EPYC 9755).", "r²SCAN+rVV10 single point, 5 runs (150 atoms): 112 to 311 s each on 16 vCPUs (AMD EPYC, AMD EPYC 9755).", "rev-vdW-DF2 and RPBE single points, 2 runs (150 atoms): 58 to 65 s each on 8 vCPUs (AMD EPYC, AMD EPYC 9755).", "HSE06 single point (150 atoms): 741 s on 8 vCPUs (AMD EPYC 9755).", "ωB97M-V single point (150 atoms): 1,500 s on 16 vCPUs (AMD EPYC 9755).", "HSE06 single point (150 atoms): 20 s on one H200.", "ωB97M-V single point (150 atoms): 31 s on one H200."]}